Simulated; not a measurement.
{"formula": "VO2", "space_group": "I4/m", "property": "lattice thermal conductivity", "of": {"temperature_K": 300}, "method": {"name": "the phonons' Boltzmann equation with three-phonon, four-phonon and isotope scattering but none by spins, and wave-like tunnelling between branches, on forces from r²SCAN+U", "program": "The DFT code, phono3py 4.13 and FourPhonon 1.3, with our own scripts for the force constants", "known_error": "In our test of r²SCAN near 300 K on 44 crystals that are bonded in three dimensions, it lay typically 13% above single crystals' measured values and 50% above polycrystals', and one in ten was off by a factor of 2. None of those was a metal or a magnet, or held hydrogen."}, "notes": ["The conductivity is a mean over directions, for the perfect lattice as it is at 0 K, whether or not that survives to this temperature.", "The force constants were fitted to the forces in 118 randomly displaced supercells, with Born charges found by perturbation theory with PBEsol+U, on the crystal as relaxed in that, with a U of 2.4 eV on V.", "The forces are those of the ferromagnetic state that was calculated, at 0 K. Heat that the spins carry is left out, and so is their scattering of phonons. That scattering would lower the lattice's part, above all where the spins are disordered. In our test at 300 K, MnF₂, MnO and MnTe, and NiO and Fe₂O₃ with a U, came out at 0.7 to 1.4 times their measured conductivities, but Cr₂O₃ at 3.4 times.", "The strongest bonds set the cubic forces' share, which says little of a loosely held atom.", "The carriers' medians are weighted by the heat that each mode carries, and that of the free path needn't be the product of the other two. These medians follow whichever modes still carry the heat, so more scattering can raise them.", "The carriers' speed along a direction is only its part that way, and the figures that name no direction are of the mean.", "Branches are counted from the lowest at each wavevector.", "The phonons' mesh has 750 wavevectors, and a listed mode's share of the heat is that of all its equivalent wavevectors together. The modes nearest Γ also stand for the longer waves that the mesh misses, so their shares, and those of the lowest frequencies, depend on the mesh.", "Tunnelling between branches is in the conductivity, and is left out of the shares of the heat and of the medians.", "An element's sites are numbered in the order in which the structure lists them.", "The heat capacity and the diffusivity too are the vibrations' alone.", "Wavevectors q are in the reciprocal axes of the conventional cell. After ≡ comes the shortest equivalent one.", "The remaining notes are on the crystal's structure and ground state.", "r²SCAN+U can choose the wrong magnetic order, or give one to a crystal that really has none.", "A U can give moments to a compound with one d electron that really has none, as it does the metal SrVO₃, and VO₂, whose ions really pair."], "caution": "The crystal's structure or ground state is in some doubt; see the notes after the results.", "structure": {"cell": {"a": 9.791, "c": 3.011}, "sites": [["V", "8h", 0.1509, 0.3306, 0], ["O", "8h", 0.1591, 0.7923, 0], ["O", "8h", 0.1665, 0.5294, 0]], "relaxed_in": "r²SCAN+U (U = 1 eV on V)", "starting_structure": "a calculated one from the Alexandria database"}, "values": {"conductivity_W_per_m_K": 12, "conductivity_by_axis_W_per_m_K": {"a": 8.8, "b": 8.8, "c": 20}, "isotopically_pure_conductivity_W_per_m_K": 12, "conductivity_in_100_nm_grains_W_per_m_K": 6.9, "conductivity_by_axis_within_one_100_nm_grain_W_per_m_K": {"a": 4.1, "b": 4.1, "c": 13}, "frequency_below_which_heat_is_carried_in_100_nm_grains_cm-1": {"50%": 114, "90%": 272}, "percent_of_heat_by_the_lowest_three_branches_in_100_nm_grains": 60, "lattice_thermal_diffusivity_mm2_per_s": 5.0, "isochoric_heat_capacity_MJ_per_m3_K": 2.49, "heat_carriers": {"median_free_path_nm": 72, "median_speed_km_per_s": 4.2, "median_lifetime_ps": 13, "percent_of_heat_capacity_that_carries_half_the_heat": 0.58}, "heat_carriers_along_the_best_direction": {"median_speed_km_per_s": 3.8, "median_lifetime_ps": 8.9, "percent_of_heat_capacity_that_carries_half_the_heat": 0.72}, "heat_carriers_along_the_worst_direction": {"median_speed_km_per_s": 3.4, "median_lifetime_ps": 34, "percent_of_heat_capacity_that_carries_half_the_heat": 0.16}, "frequency_below_which_heat_is_carried_cm-1": {"50%": 71, "90%": 224}, "percent_of_heat_by_frequency_cm-1": {"0 to 50": 35, "50 to 100": 31, "100 to 150": 13, "150 to 200": 7, "200 to 250": 7, "250 to 300": 3, "over 300": 4}, "percent_of_heat_by_branch": {"1": 33, "2": 23, "3": 21, "4": 3, "5": 5, "6": 1, "7 to 36": 14}, "modes_that_carry_the_most_heat": [{"branch": 1, "at": "q = (1/5, 0, 0)", "equivalent_wavevectors": 4, "frequency_cm-1": 23, "speed_km_per_s": 3.5, "lifetime_ps": 280, "percent_of_heat": 7.9}, {"branch": 2, "at": "q = (1/5, 0, 0)", "equivalent_wavevectors": 4, "frequency_cm-1": 32, "speed_km_per_s": 4.5, "lifetime_ps": 84, "percent_of_heat": 3.8}, {"branch": 3, "at": "q = (1/5, 0, 0)", "equivalent_wavevectors": 4, "frequency_cm-1": 45, "speed_km_per_s": 6.6, "lifetime_ps": 38, "percent_of_heat": 3.8}, {"branch": 1, "at": "q = (1/5, 0, 1/15)", "equivalent_wavevectors": 8, "frequency_cm-1": 42, "speed_km_per_s": 4.3, "lifetime_ps": 49, "percent_of_heat": 3.8}, {"branch": 3, "at": "q = (1/5, 0, 1/15)", "equivalent_wavevectors": 8, "frequency_cm-1": 84, "speed_km_per_s": 8.3, "lifetime_ps": 13, "percent_of_heat": 3.7}, {"branch": 2, "at": "q = (1/5, 0, 1/15)", "equivalent_wavevectors": 8, "frequency_cm-1": 42, "speed_km_per_s": 4.3, "lifetime_ps": 47, "percent_of_heat": 3.6}, {"branch": 3, "at": "q = (0, 0, 1/15)", "equivalent_wavevectors": 2, "frequency_cm-1": 67, "speed_km_per_s": 9.0, "lifetime_ps": 25, "percent_of_heat": 2.6}, {"branch": 1, "at": "q = (1/5, 1/5, 1/15)", "equivalent_wavevectors": 8, "frequency_cm-1": 42, "speed_km_per_s": 4.4, "lifetime_ps": 34, "percent_of_heat": 2.4}], "heat_capacity_weighted_anharmonic_linewidth_percent_of_frequency": 2.2, "cubic_forces_at_classical_thermal_displacements_percent_of_harmonic": 15, "four_phonon_percent_of_heat_carrying_phonons_scattering": 6, "tunnelling_percent_of_conductivity": 3}, "measured": ["Measured on VO2 (P21/c): thermal conductivity 3.5 W/(m K) (polycrystal, 99% dense, 295 K, laser flash)."], "ground_state": {"method": "r²SCAN+U", "program": "dft", "energy_above_hull_meV_per_atom": 60, "magnetic_order": "ferromagnetic"}, "notes_on_the_results": {"notes": ["The conductivity would be 7% higher without four-phonon scattering, and 1% lower in the relaxation-time approximation.", "Our own correction for the longest sound waves, which phono3py's mesh samples poorly, gives 16% of the conductivity.", "The grains' walls are taken to scatter every phonon. The conductivity in grains includes 0.42 W/(m K) of tunnelling, which was calculated again with the walls' scattering added to the modes' widths. The values by axis within one grain include tunnelling.", "Tunnelling isn't calculated again for the mean values without four-phonon scattering and with one isotope of each element, but is held at 0.42 W/(m K).", "By the fitted force constants, the lowest optical mode at Γ is 124 cm⁻¹, moving the atoms mostly along c, with 91% of its kinetic energy on V; and the lowest mode of the waves that double the cell, at the zone-boundary point q = (0, 0, 1) ≡ (1, 0, 0), is 53 cm⁻¹, moving the atoms mostly perpendicular to c, with 66% of its kinetic energy on V and 34% on O (24% on O1). A mode can be low because its atoms are heavy, so these shares needn't show which atom is held most loosely.", "A separate calculation of its harmonic spectrum, by frozen waves, found no imaginary mode at its own wavevectors.", "The remaining notes are on the crystal's structure and ground state.", "The crystal lies 60 meV per atom above another structure of this formula, one from our own calculations in space group P2_1/c.", "Another structure of this formula, a measured one (COD 3000344) in space group P2_1/c, lies 51 meV per atom below the crystal.", "The gap depends on the magnetic order: on the k-points of the final runs in r²SCAN+U, an order with opposed spins at +7.9 meV per V has a gap about 0.4 eV wider than the given order's."]}, "run_times": {"this_property": ["Drawing of randomly displaced supercells: 2 s on 4 vCPUs (AMD EPYC).", "r²SCAN+U single point, 122 runs (spin-polarised): from 15 s (36 atoms, 12 k-points) to 69 s (60 atoms, 18 k-points) on 16 vCPUs (AMD EPYC), summing to 69 min.", "PBEsol+U single point, 6 runs (12 atoms, spin-polarised): from 5 s (81 k-points) to 21 s (320 k-points) on 4 vCPUs (AMD EPYC), summing to 68 s.", "PBEsol+U search for the lowest filling of the orbitals, 2 runs (12 atoms, 24 k-points, spin-polarised, light settings): 4 to 11 s each on 4 vCPUs (AMD EPYC).", "PBEsol+U relaxation (12 atoms, 135 k-points, spin-polarised, 6 steps): 12 s on 16 vCPUs (AMD EPYC).", "PBEsol+U single point with band energies (12 atoms, 324 k-points, bands at 116 k-points, spin-polarised): 12 s on 16 vCPUs (AMD EPYC).", "PBEsol+U single point with band energies (12 atoms, 324 k-points, bands at 10 k-points, spin-polarised): 20 s on 4 vCPUs (AMD EPYC).", "PBEsol+U DFPT permittivity and Born charges with their ground state (12 atoms, 160 k-points, further k-points of its own for the field's response, spin-polarised): 32 s on 16 vCPUs (AMD EPYC).", "phono3py and FourPhonon, phonon Boltzmann transport with three-phonon scattering and randomly sampled four-phonon processes, after a fit of force constants to given forces (12 atoms, 750 three-phonon q-points): 2.6 min on 16 vCPUs (AMD EPYC).", "Together these used 20 vCPU-hours."]}}